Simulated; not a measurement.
{"property": "local vibrational modes of a defect", "host": "germanium", "formula": "Ge", "defect": "Sn on a site of Ge paired with an interstitial F", "symbol": "Sn_Ge–F_i", "charge": "+1", "space_group_of_the_host": "Fd-3m", "series": ["Local modes of an interstitial F paired with another defect, in germanium", "Local modes of Sn_Ge–F_i in germanium, by charge", "Local modes of Sn_Ge–F_i(+1) across hosts"], "method": "Every value is calculated by DFT, and not measured, in the plane-wave PAW program VASP 6.6.1, and is in the meta-GGA r²SCAN unless it's under another method's name. The cell has 64 sites, on the measured lattice (at 298 K, doi:10.1107/S0021889875010965), with a shifted 2×2×2 k-mesh, a cutoff of 500 eV and the PAW files F_GW_new, Ge_d and Sn_d. Its charge has a uniform background, and its forces no correction for that. Each run began with a rough one in PBEsol, from neutral atoms, whose mismatch in charge can set off a BRMIX warning there. The form and spin that it starts from were the lowest at this charge in HSE06, in a search of many sites, shapes and spins in our DFT code, on an earlier build, in which this charge is stable for some Fermi levels. That leaves out states whose carrier spreads into the host's bands. Such a search misses a lower form in about 4% of cases. r²SCAN relaxed that start, and moved the light atom (F#1) by ±0.02 Å along three axes. The other force constants began as the perfect supercell's in r²SCAN, with guessed springs for new bonds. Those that a local mode needs were then calculated, by further moves along it, until at least 95% of it lay along calculated moves. That analysis is by our own code. To compare methods, r²SCAN, the screened hybrid HSE06 and the GGAs PBEsol and RPBE were each set to relax the defect in a cell of 64 sites with one k-point, and to move it there along the highest of those modes, up to three (only the highest of a degenerate set), allowing for a small change in their shape. All keep that one lattice. Each method's own would change its values. There is no dispersion term, spin–orbit coupling, temperature or zero-point expansion of the lattice.", "lab_check": "For modes of heavier atoms, r²SCAN passed a check against 45 measured lines in semiconductors, with none in an oxide. It found no mode for one. Its harmonic values of the rest were 2.0% off on average and 9% at worst, and its changes between defects in one host were 8% off, with the right sign in 269 of the 270 that were over 3%. HSE06 was about 2% off, and PBEsol and RPBE 3 to 4% too low. Over both H and heavier atoms, 45 isotope shifts were 4.6% off. Most of the measured lines were read in abstracts, reviews and tables, and no mode in a gap of the host's bands was among them.", "known_error": "No larger cell was tried in this host. In silicon, a cell of this size with this k-mesh mostly gave wavenumbers up to 3% lower than one of 216 sites, and another structure for H beside Pt or Ag. Harder PAW files at 950 eV changed 115 defects' modes by 0.5% on average and 7% at most. Moving every atom changed three defects' by at most 0.2%. A mode near a band's edge can count as local in one cell and not in another, and one can be missed if it's weakly localised, above all in a gap, or if it lies mostly on a displaced neighbour. Under 1,000 cm⁻¹ HSE06's values, which come from its forces, are now and then rough. ", "definitions": "A local mode here lies outside the perfect crystal's phonon bands (over 1% above their top, or in a gap and 2.5% clear of them), and has at least 30% of its kinetic energy on the light atoms and their neighbours. The defect's other atoms may have modes of their own, which are given apart, and only where they were calculated and lie over 2% above the bands. The point group is that of the atoms within about 3 Å of the defect, to 0.05 Å. Modes that it makes degenerate are given as one, at their mean, since the cell's shape and its k-points can split them, and can lower the point group too. Wavenumbers are harmonic unless they're called anharmonic, and are for each element's commonest isotope. Whether a mode shows in infrared absorption or Raman scattering isn't calculated. A light atom's force constants and own wavenumbers are with every other atom held, along its three principal axes, and aren't lines of a spectrum. Its quartiles are those of the wavenumbers among which its kinetic energy along that axis is shared once all atoms move. Inside the host's bands these are rough, since they rest mostly on the perfect crystal's force constants, and are no sharp lines. A small v is a vacancy.", "notes": ["In the search this charge was stable over less than 0.15 eV of Fermi levels in HSE06 and not stable in r²SCAN, so it may not occur in equilibrium."], "structure_in_r²SCAN": {"shape": "One F lies between the sites, with 1 Ge at 1.89 Å and 1 Sn at 2.09 Å. One Sn lies 0.66 Å from a 4-fold site of Ge, with 1 F at 2.09 Å and 3 Ge at 2.54 to 2.56 Å. Those two atoms are 2.09 Å apart.", "point_group": "C1, but within 0.15 Å of Cs", "atoms_Å": {"F#1": "0.000 0.000 0.000", "Ge#2": "-0.420 -1.321 -1.279", "Sn#3": "1.746 0.791 0.844", "Ge#4": "1.455 -2.402 -2.357"}, "largest_force_left_eV/Å": 0.01}, "electrons_in_r²SCAN": {"net_spin_μB": 0, "least_gap_within_one_spin_at_the_k_point_eV": 0.71, "energies_of_other_net_spins_above_it_unrelaxed_with_64_sites_and_one_k_point_eV": {"2 μB": 0.92}}, "top_of_the_host's_phonon_bands_in_r²SCAN": "297 cm⁻¹, from the force constants of a perfect cell of 216 sites.", "local_modes": [{"r²SCAN_wavenumber_cm⁻¹": 518, "degeneracy": 1, "lies": "75% above the host's phonon bands", "motion": "F#1 moves to and fro between Ge#2 and Sn#3, lengthening one distance as it shortens the other: an asymmetric stretch.", "shares_of_its_kinetic_energy": {"F#1": 0.92, "Ge#2": 0.06}, "moves_for_a_longest_of_1": {"F#1": "0.51 0.61 0.61", "Ge#2": "-0.03 -0.09 -0.09", "Sn#3": "-0.04 -0.02 -0.02"}, "changes_of_bonds_with_those_moves": {"F#1–Ge#2": 1.08, "F#1–Sn#3": -0.95}, "direction_of_F#1's_move": "4° from a ⟨111⟩ direction", "by_method_with_64_sites_and_one_k_point_cm⁻¹": {"r²SCAN": 520, "HSE06": 536, "PBEsol": 476, "RPBE": 467}, "methods'_range_as_%_of_their_mean": 13.7}, {"r²SCAN_wavenumber_cm⁻¹": 310, "degeneracy": 1, "lies": "4% above the host's phonon bands", "shares_of_its_kinetic_energy": {"Ge#2": 0.34, "Ge#4": 0.22, "F#1": 0.19, "Sn#3": 0.07}, "moves_for_a_longest_of_1": {"F#1": "-0.93 0.29 0.22", "Ge#2": "0.39 -0.42 -0.37", "Sn#3": "0.22 0.05 0.07", "Ge#4": "-0.53 0.10 0.09"}, "changes_of_bonds_with_those_moves": {"F#1–Ge#2": 0.6, "F#1–Sn#3": 0.8}, "by_method_with_64_sites_and_one_k_point_cm⁻¹": {"r²SCAN": 310, "HSE06": 313, "PBEsol": 302, "RPBE": 307}, "methods'_range_as_%_of_their_mean": 3.6}], "light_atoms_in_r²SCAN": [{"atom": "F#1", "neighbours_Å": {"Ge#2": 1.886, "Sn#3": 2.094}, "angle_between_them_°": 136, "principal_axes": [{"axis": "-0.53 -0.60 -0.60", "force_constant_eV/Å²": 17.4, "own_wavenumber_cm⁻¹": 498, "quartiles_cm⁻¹": [520, 520, 520]}, {"axis": "-0.85 0.41 0.33", "force_constant_eV/Å²": 3.57, "own_wavenumber_cm⁻¹": 226, "quartiles_cm⁻¹": [110, 250, 280]}, {"axis": "-0.05 -0.69 0.73", "force_constant_eV/Å²": 0.72, "own_wavenumber_cm⁻¹": 101, "quartiles_cm⁻¹": [30, 100, 120]}]}], "bonds_by_method_with_64_sites_and_one_k_point_Å": {"F#1–Ge#2": {"r²SCAN": 1.887, "HSE06": 1.873, "PBEsol": 1.908, "RPBE": 1.931}}, "host_crystal": {"primitive_cell_Å": ["0.0000 2.8289 -2.8289", "-2.8285 -2.8288 0.0000", "0.0000 2.8289 2.8289"], "supercell_matrices": {"64 sites": [[2, 4, 2], [2, 0, 2], [2, 0, -2]]}}, "run_times": ["r²SCAN relaxation, force constants and local modes, in VASP, in the small cell, on a 2×2×2 k-mesh (65 atoms): 7,202 s on 32 vCPUs (AMD EPYC).", "r²SCAN relaxation and displacements, in VASP, in the small cell (65 atoms): 2,449 s on 16 vCPUs (Intel Xeon).", "HSE06 relaxation and displacements, in VASP, in the small cell (65 atoms): 2,936 s on 32 vCPUs (AMD EPYC).", "PBEsol relaxation and displacements, in VASP, in the small cell (65 atoms): 778 s on 16 vCPUs (Intel Xeon).", "RPBE relaxation and displacements, in VASP, in the small cell (65 atoms): 1,068 s on 16 vCPUs (Intel Xeon).", "r²SCAN single point at another spin, in VASP, in the small cell (65 atoms): 188 s on 32 vCPUs (AMD EPYC)."]}